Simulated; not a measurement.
{"formula": "Ca2NiPtO6", "space_group": "C2/m", "property": "relaxed structure and formation energy", "method": {"name": "r²SCAN+U (U = 2.4 eV on Ni)", "program": "our DFT code", "known_error": "On oxides and halides with a U in our tests, it missed measured formation enthalpies by 0.03 eV per atom and volumes by 1% on average. Its competing phases and elements may have used any of our builds. Put on one zero, their energies agreed within 0.13 meV per atom in nine of ten, but about one magnetic run in fifty ended in another state."}, "notes": ["A learned potential took the relaxation's first steps, and DFT finished it. No distortion of lower symmetry was looked for, except any that an order of spins or orbitals brings, so the crystal may be unstable against one.", "The values with spin–orbit coupling rest on a further run, with no atom moved and the spins started along c. All the others leave it out. In our tests on six compounds, our DFT code and VASP differed by 0.01 eV per atom on average in the coupling's effect on the formation energy.", "The hull is built from a list of measured and predicted phases of these elements, in the same method. Most of those were relaxed by a learned potential and then loosely by DFT, which in a few left the potential's cell as it was.", "The energies of the metals with a U, and of O₂, F₂ and Cl₂, each have a shift that is fitted to measured formation enthalpies.", "The states at the Fermi level are averaged over about 0.1 eV.", "A label such as O1 counts that element's sites, in the structure's order.", "The formation energy is relative to fcc Ca, Ni's fitted energy, fcc Pt and O₂'s fitted energy.", "The magnetic orders were compared without spin–orbit coupling, which is strong on Pt, and can change which is lowest.", "r²SCAN+U can choose the wrong magnetic order, or give one to a crystal that really has none."], "caution": "Some of these results are doubtful; see the notes after them.", "values": {"formation_energy_eV_per_atom": -1.796, "energy_above_hull_meV_per_atom": 91, "band_gap_eV": 0.0, "states_at_fermi_level_per_eV_per_atom": 0.44, "unenhanced_sommerfeld_coefficient_mJ_per_K2_per_mol_of_atoms": 1.04, "density_g_per_cm3": 6.24, "volume_Å3_per_atom": 11.43, "magnetic_order": "ferrimagnetic", "kind_of_order_is_decided_in_this_method": true, "net_moment_μB_per_formula_unit": 0.0, "formation_energy_with_spin_orbit_eV_per_atom": -1.817, "band_gap_with_spin_orbit_eV": 0.0, "states_at_fermi_level_with_spin_orbit_per_eV_per_atom": 0.31, "dimensions_of_bonding": 3, "is_polar": false, "nearest_neighbours_Å": {"Pt–O": 1.96, "Ni–O": 2.01, "Ca–O": 2.28}, "neighbours": {"Ca": "7 O (5 at 2.28 to 2.38 and 2 at 2.77 Å) [4 more O at 3.08 to 3.12 Å]", "Ni": "6 O (4 at 2.01 and 2 at 2.05 Å) [NiO₆ octahedron, angles 85 to 95°]", "Pt": "6 O at 1.96 Å [PtO₆ octahedron, angles 87 to 93°]", "O1": "1 Pt at 1.96 Å, 1 Ni at 2.05 Å and 3 Ca (1 at 2.28 and 2 at 2.77 Å)", "O2": "1 Pt at 1.96 Å, 1 Ni at 2.01 Å (Pt–O–Ni 154°) and 2 Ca at 2.37 and 2.38 Å"}, "shortest_distances_of_other_pairs_Å": {"Ca–Pt": 3.27, "Ca–Ni": 3.31, "Ca–Ca": 3.74, "Ni–Pt": 3.84}, "lowest_mixture_of_other_formulas": [{"formula": "Ca5Pt3O12", "space_group": "P-62m", "share_of_atoms": 0.667, "formation_energy_eV_per_atom": -2.116, "structure_is_from": "our own calculations"}, {"formula": "Ni7O8", "space_group": "Fm-3m", "share_of_atoms": 0.214, "formation_energy_eV_per_atom": -1.166, "structure_is_from": "our own calculations"}, {"formula": "CaO2", "space_group": "C2/c", "share_of_atoms": 0.1, "formation_energy_eV_per_atom": -2.259, "structure_is_from": "OQMD"}, {"formula": "O2", "share_of_atoms": 0.019}], "energy_above_that_mixture_meV_per_atom": 91}, "structure": {"cell": {"a": 9.423, "b": 5.394, "c": 5.513, "beta": 125.31}, "sites": [["Ca", "4i", 0.2505, 0, 0.7349], ["Ni", "2a", 0, 0, 0], ["Pt", "2d", 0, 0.5, 0.5], ["O", "4i", 0.257, 0, 0.1548], ["O", "8j", 0.059, 0.2506, 0.3142]], "relaxed_in": "r²SCAN+U (U = 2.4 eV on Ni)", "before_relaxation": {"source": "a calculated one from the Alexandria database", "space_group": "C2/m", "cell": {"a": 9.527, "b": 5.488, "c": 5.573, "beta": 125.15}, "sites": [["Ca", "4i", 0.2504, 0, 0.7319], ["Ni", "2a", 0, 0, 0], ["Pt", "2d", 0, 0.5, 0.5], ["O", "4i", 0.2572, 0, 0.1508], ["O", "8j", 0.0609, 0.2504, 0.317]]}}, "notes_on_the_results": {"notes": ["Through its 7 O, Ca shares edges with 4 Ca, 3 Ni and 3 Pt, and corners with 2 Ca, 1 Ni and 1 Pt. Through its 6 O, Ni shares edges with 6 Ca, and corners with 2 Ca and 6 Pt. Through its 6 O, Pt shares edges with 6 Ca, and corners with 2 Ca and 6 Ni.", "Another structure of this formula, one from Alexandria in space group P2_1/c, lies 32 meV per atom below the crystal. That structure has a formation energy of −1.827 eV per atom and 11.3 Å³ per atom, and is listed with 20 atoms in its primitive cell. On its own mesh of k-points, that structure's gap is zero in r²SCAN+U (a full calculation may find another magnetic order, and a gap that differs by about 1 eV).", "Occupations of the d shells' natural orbitals, out of 1 for each spin, with U = 2.4 eV on Ni: Ni, majority 1.00, 0.99 × 2, 0.96, 0.94 and minority 1.00 × 2, 0.99, 0.16, 0.15.", "The electrons with a U may settle in several states, and this is the lowest that a search found in this cell.", "The crystal comes out as a metal with its U, which suits insulators: a U favours moments, and an order of charges or orbitals that would open a gap can be missed."]}, "run_times": {"relaxation_and_ground_state": ["The learned potential PET-OMat, first guess at the structure, which DFT may not use (10 atoms): 13 s on 4 vCPUs (Intel Xeon).", "Our DFT code, r²SCAN+U single point, 7 runs (10 atoms): from 10 s (48 k-points, spin-polarised, light settings) to 24 s (6×6×6 k-mesh, spin-polarised, light settings) on 4 vCPUs (AMD EPYC), summing to 1.8 min.", "Our DFT code, r²SCAN+U single point, 12 runs (spin-polarised): from 9 s (10 atoms, 336 k-points, light settings) to 55 s (40 atoms, 84 k-points, light settings) on 16 vCPUs (AMD EPYC), summing to 4.1 min.", "Our DFT code, r²SCAN+U search for the lowest filling of the orbitals, 2 runs (10 atoms, 3×3×3 k-mesh, spin-polarised, light settings): 10 to 30 s each on 4 vCPUs (AMD EPYC).", "Our DFT code, r²SCAN+U relaxation, 4 runs: from 12 s (10 atoms, 7×7×7 k-mesh, 6 steps) to 44 s (20 atoms, 192 k-points, spin-polarised, 5 steps) on 16 vCPUs (AMD EPYC), summing to 97 s.", "Our DFT code, r²SCAN+U single point with band energies, 2 runs (10 atoms, 9×9×9 k-mesh, spin-polarised): 18 s (bands at 10 k-points) and 26 s (bands at 476 k-points) on 16 vCPUs (AMD EPYC).", "Our DFT code, r²SCAN+U single point with density of states (10 atoms, 162 k-points, 1,296-point k-mesh for the density of states, spin-polarised): 14 s on 16 vCPUs (AMD EPYC).", "Our DFT code, r²SCAN+U+SOC single point with density of states (10 atoms, 162 k-points, 1,296-point k-mesh for the density of states): 92 s on 16 vCPUs (AMD EPYC).", "Together these used 2.4 vCPU-hours."]}}